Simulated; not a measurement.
{"formula": "Rb3TlO3", "space_group": "C2/m", "property": "refractive index and optical absorption", "method": {"name": "r²SCAN by independent particles, moved to HSE06's gap, without excitons, local fields, phonons or spin–orbit coupling", "program": "dft", "known_error": "In our tests on 54 crystals with direct gaps over 1.2 eV, it missed the refractive index measured below the gap by 3% on average, while Abbe numbers were about a quarter too high, and absorption near the edge was often only half the measured."}, "notes": ["If p, d or f levels of Tl form a band edge, spin–orbit coupling mixes them, which can brighten a weak or forbidden transition, though not one that parity forbids, and can shrink the spread between polarisations.", "The onsets share the error of HSE06's gap. In our tests on 150 semiconductors to which it gave 1 to 4 eV, HSE06 missed the measured gap by 0.3 eV on average, and was up to about 1 eV too narrow in ionic ones.", "The remaining notes are on the crystal's structure and ground state.", "The gap in r²SCAN is typically 20 to 30% too narrow, by our tests."], "caution": "The crystal's structure or ground state is in some doubt; see the notes after the results.", "values": {"refractive_index_at_long_wavelengths": 1.84, "electronic_permittivity": 3.39, "refractive_index_at_589_nm": 1.94, "refractive_index_at_589_nm_by_polarisation": {"at 34° from a": 1.83, "at 44° from c": 1.99, "along b": 1.99}, "birefringence_at_long_wavelengths": 0.125, "birefringence_at_589_nm": 0.165, "abbe_number": 8.2, "onset_of_direct_absorption_at_1_per_μm_eV": 2.78, "onset_above_band_gap_eV": 0.04, "onset_of_direct_absorption_at_10_per_μm_eV": 3.26, "direct_absorption_at_589_nm_per_μm": 0, "efficiency_of_an_ideal_solar_cell_0.5_μm_thick_by_direct_absorption_percent": 7.3}, "structure": {"cell": {"a": 7.773, "b": 11.944, "c": 6.968, "beta": 100.19}, "sites": [["Rb", "4g", 0, 0.1891, 0], ["Rb", "4h", 0, 0.2524, 0.5], ["Rb", "4i", 0.3668, 0, 0.1458], ["Tl", "4i", 0.1903, 0, 0.6437], ["O", "4i", 0.0919, 0, 0.3245], ["O", "8j", 0.1886, 0.3527, 0.2261]], "relaxed_in": "r²SCAN", "starting_structure": "a guess, made by putting other elements into another crystal's structure, and relaxing or resizing it with learned potentials"}, "ground_state": {"method": "r²SCAN", "program": "dft", "energy_above_hull_meV_per_atom": 9, "magnetic_order": "none"}, "notes_on_the_results": {"notes": ["Every transition is moved up by 0.86 eV, which makes the least direct gap 2.76 eV, as in HSE06. That is also its band gap, to within 0.02 eV.", "The transition across r²SCAN's least direct gap, at Γ, is weak: its Kane energy 2|p|²/m is 0.89 eV, as a mean over polarisations. No transition at that point up to 3.0 eV higher has a mean Kane energy of 1 eV.", "Some polarisation reaches 1 per μm at 2.76 eV, and at 2.93 eV all of them do, a spread of 0.17 eV. The first polarisation lies along b and the last at 40° from c, 90° apart.", "Up to 10 eV, the mean ε₂, smoothed by 0.1 eV, has 6 peaks, of which the lowest in energy and the most prominent are 2.9 at 3.8 eV, 1.9 at 4.7 eV, 1.7 at 5.5 eV and 2.4 at 7.3 eV.", "Sunlight (AM1.5G) offers 3.6 mA/cm² above the band gap of 2.74 eV, of which a film 500 nm thick on a mirror, with no reflection at its front, absorbs 3.2. With only the radiative loss of a perfect absorber with that gap, a film's efficiency would be 7.3%.", "The remaining notes are on the crystal's structure and ground state.", "The crystal lies 9 meV per atom above another structure of this formula, one from the Materials Project in space group P2_1/c."]}, "run_times": {"this_property": ["HSE06 single point with band energies (14 atoms, 30 k-points, bands at 5 k-points): 26 s on 16 vCPUs (Intel Xeon).", "r²SCAN single point with independent-particle optics (14 atoms, 60 k-points, 30-point k-mesh for the optics, 118 bands, k·p interpolation between the k-points): 41 s on 4 vCPUs (Intel Xeon).", "r²SCAN single point with independent-particle optics (14 atoms, 60 k-points, 1 k-point for the optics, 24 empty bands): 14 s on 4 vCPUs (Intel Xeon).", "Together these used 11 vCPU-minutes."]}}